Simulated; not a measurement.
{"formula": "BiTiSbO6", "space_group": "P-31c", "property": "band gap", "method": {"name": "HSE06, without phonons or spin–orbit coupling, but for the values that name the coupling", "program": "dft", "known_error": "In our tests on 25 oxides of early transition metals to which it gave 2 to 4 eV, HSE06 missed the measured gap, mostly an edge of absorption, by 0.4 eV on average, and was usually too wide."}, "notes": ["The change that spin–orbit coupling makes to the gap is from HSE06 made self-consistent with it."], "values": {"band_gap_eV": 2.97, "gap_type": "direct", "valence_top_at": "Γ", "conduction_bottom_at": "Γ", "least_direct_gap_eV": 2.97, "band_gap_with_spin_orbit_eV": 2.8, "least_direct_gap_with_spin_orbit_eV": 2.8}, "structure": {"cell": {"a": 5.231, "c": 9.919}, "sites": [["Bi", "2b", 0, 0, 0], ["Ti", "2c", "1/3", "2/3", 0.25], ["Sb", "2d", "2/3", "1/3", 0.25], ["O", "12i", 0.0023, 0.3715, 0.1413]], "relaxed_in": "r²SCAN", "starting_structure": "a calculated one from the Alexandria database"}, "ground_state": {"method": "r²SCAN", "program": "dft", "energy_above_hull_meV_per_atom": 27, "band_gap_eV": 2.07, "band_gap_with_spin_orbit_eV": 1.96, "magnetic_order": "none"}, "run_times": {"this_property": ["HSE06 single point with band energies (18 atoms, 48 k-points, bands at 3 k-points): 27 s on 16 vCPUs (AMD EPYC).", "HSE06 single point (18 atoms, 32 k-points): 16 s on 16 vCPUs (AMD EPYC).", "HSE06+SOC single point (18 atoms, 32 k-points): 94 s on 16 vCPUs (AMD EPYC).", "Together these used 37 vCPU-minutes."]}}